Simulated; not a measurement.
{"formula": "YFe2SiC", "space_group": "Cmcm", "property": "magnetic ground state among collinear orders", "method": {"name": "r²SCAN", "program": "dft", "known_error": "On metals of V to Ni other than oxides and halides in our tests, it told rightly whether a magnet has a net moment or is an antiferromagnet in 82 of 96, made strong magnets' net moments 14% too large on average, and gave moments to 13 of 22 that have no magnetic order. Its competing phases and elements may have used any of our builds. Put on one zero, their energies agreed within 0.13 meV per atom in nine of ten, but about one magnetic run in fifty ended in another state."}, "notes": ["The moments are spins alone, and a site's is that within a sphere whose radius is about 0.4 of its atom's shortest bond.", "Plain r²SCAN's moments in the antiferromagnetic metals that we tested were about right where the measured ones are large, but 1 to 2 μB too high where those are about 2 μB or less. Plain r²SCAN also gives moments, small or large, to many metals that have no magnetic order."], "caution": "Some of these results are doubtful; see the notes after them.", "structure": {"cell": {"a": 3.607, "b": 10.672, "c": 7.05}, "sites": [["Y", "4c", 0, 0.4579, 0.25], ["Fe", "8f", 0, 0.1665, 0.0548], ["Si", "4c", 0, 0.7332, 0.25], ["C", "4a", 0, 0, 0]], "relaxed_in": "r²SCAN", "starting_structure": "a calculated one from the Materials Project"}, "values": {"magnetic_order": "antiferromagnetic", "kind_of_order_is_decided_in_this_method": true, "net_moment_μB_per_formula_unit": 0.0, "site_moments_μB": {"Fe": [1.85, -1.85], "Si": [0.09, -0.09]}, "list_of_orders": [{"order": "the ground state's order (spins opposed in none of the Fe–Fe pairs at 2.65 Å, none at 2.75 Å, none at 3.61 Å and all at 3.64 Å)", "energy_meV_per_magnetic_atom": -141}, {"order": "spins opposed in all of the Fe–Fe pairs at 2.65 Å, none at 2.75 Å, none at 3.61 Å and all at 3.64 Å", "energy_meV_per_magnetic_atom": -46}, {"order": "spins opposed in all of the Fe–Fe pairs at 2.65 Å, all at 2.75 Å, none at 3.61 Å and all at 3.64 Å", "energy_meV_per_magnetic_atom": -31}, {"order": "spins opposed in none of the Fe–Fe pairs at 2.65 Å, all at 2.75 Å, none at 3.61 Å and none at 3.64 Å", "energy_meV_per_magnetic_atom": -17.8}, {"order": "parallel spins (1.3 μB on Fe)", "energy_meV_per_magnetic_atom": 0}]}, "ground_state": {"method": "r²SCAN", "program": "dft", "energy_above_hull_meV_per_atom": 0}, "notes_on_the_results": {"notes": ["By their coarse meshes of k-points, the list's energies can be several meV off.", "Spins are parallel out to 3.61 Å, and opposed in all of the Fe–Fe pairs at 3.64 Å and in none at 4.30 Å. The spins form (010) layers 1.8 to 3.6 Å apart, two up and two down.", "This is the lowest state found from 26 collinear starts. The list's distances and energies, per Fe, are from rougher runs with fewer k-points, on one structure close to the final one. With the two compared states relaxed and with the full k-points, this state lies 119 meV per Fe below parallel spins. The list leaves out further states, from +90 up."]}}